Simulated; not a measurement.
{"formula": "Zn2GeSiP4", "space_group": "I-4", "property": "large polarons", "method": {"name": "r²SCAN, by Fröhlich's model and Feynman's solution of it, from the band masses, the Born charges and the vibrations at Γ", "program": "dft", "known_error": "In our tests on six simple semiconductors and halides, the electrons' coupling lay within 20% of the value that follows from measurements in five (listed by Devreese, arXiv:cond-mat/0004497) and was half of it in CuCl (whose measured phonon we took from memory), and holes, edges of d or f bands and compounds of Pb, Bi or Po weren't tested."}, "notes": ["Masses are in electron masses, at the polar phonons' energy from each band edge, and α is the Fröhlich coupling. The model leaves out short-range forces, which can trap a carrier whatever its α.", "Here k is in the reciprocal vectors of the cell that is given.", "The remaining notes are on the crystal's structure and ground state.", "The gap in r²SCAN is typically 20 to 30% too narrow, by our tests."], "caution": "Some of these results are doubtful; see the notes after them.", "structure": {"cell": {"a": 5.412, "c": 10.595}, "sites": [["Zn", "2a", 0, 0, 0], ["Zn", "2c", 0, 0.5, 0.25], ["Ge", "2b", 0, 0, 0.5], ["Si", "2d", 0, 0.5, 0.75], ["P", "8g", 0.2395, 0.2562, 0.6277]], "relaxed_in": "r²SCAN", "starting_structure": "a calculated one from the Open Quantum Materials Database"}, "values": {"electron_frohlich_coupling": 0.186, "electron_polaron_binding_meV": 8.9, "electron_polaron_mass_m_e": 0.59, "hole_frohlich_coupling": 0.176, "hole_polaron_binding_meV": 8.5, "hole_polaron_mass_m_e": 0.46, "mean_longitudinal_polar_phonon_meV": 48}, "ground_state": {"method": "r²SCAN", "program": "dft", "energy_above_hull_meV_per_atom": 0, "magnetic_order": "none"}, "notes_on_the_results": {"notes": ["ε∞ is 10.03 and ε₀ is 11.7, and 1/ε∞ − 1/ε₀, as a mean over directions, is 0.0145. The longitudinal polar modes that screen most lie between 30 and 60 meV.", "Electrons, at the zone-boundary point k = (0, 0, 1): the conductivity mass is 0.57, and α uses ⟨√m⟩² = 0.57. Summed over the polar modes, α is 0.19, and with a mean phonon of 48 meV the length √(ħ/2mω) is 11.9 Å. The polaron is bound by 8.9 meV, and its mass is 0.59.", "Holes, at Γ: the conductivity mass is 0.44, and α uses ⟨√m⟩² = 0.51. Summed over the polar modes, α is 0.18, and with a mean phonon of 48 meV the length √(ħ/2mω) is 12.5 Å. The polaron is bound by 8.5 meV, and its mass is 0.46. By direction and band, the masses run from about 0.15 to 1.4 or more, so one mass stands for them only roughly.", "Each band within 0.12 eV of an edge is calculated out to 0.4 Å⁻¹ from it, and interpolated smoothly between the calculated directions. The conductivity mass is from the carriers' mean squared speed in those bands, by Boltzmann's weights. Their kT is set to two fifths of the phonons' energy, so that a parabolic band's current would be carried at that energy.", "For the coupling and the range of masses, a band is taken as a parabola in each direction, which understates α and the polaron's mass where it flattens further out. Where it doesn't reach the phonons' energy, the parabola is fitted where it comes nearest to that, and is rough. In the coupling, a split-off band counts by its Boltzmann factor at 300 K, or is left out if it's over 0.04 eV away and flat in some direction. A polaron's mass is the conductivity mass times the factor that Feynman's whole solution gives for the ellipsoid that best fits its band.", "With so narrow a calculated gap, ε∞ and a light band's mass can be far off, and the polarons' values with them."]}, "run_times": {"this_property": ["r²SCAN DFPT Γ-point phonons, permittivity and Born charges with their ground state (8 atoms, 5×5×5 k-mesh, 6×6×6 k-mesh for the field's response in a reduced basis): 2.5 min on 16 vCPUs (AMD EPYC).", "r²SCAN single point with band energies, 3 runs (8 atoms, 75 k-points): from 16 s (bands at 49 k-points) to 59 s (bands at 169 k-points) on 4 vCPUs (Intel Xeon), summing to 92 s.", "Together these used 46 vCPU-minutes."]}}